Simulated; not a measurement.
{"property": "core-level binding energies and their shifts (XPS)", "surface": "Si(111), with one CH₃ on each top Si atom", "species": "ClF3 (chlorine trifluoride), after a reaction on the surface. It is split into ClF (with no bond to the surface), CH3F (with CH3 from the slab, with no bond to the surface) and F (bonded to the surface's Si). Within the adsorbate 2 Cl–F bonds opened. Within the slab 1 Si–C bond opened.", "structure_from": "r²SCAN+rVV10 in our DFT code relaxed it, after a search with a learned potential. That search was for the whole adsorbate and met this product on the way, so other products may lie lower, and the barrier to it wasn't calculated. In that functional it lies at -4.59 eV from the clean slab and the free adsorbate.", "series": ["Core levels of the products of the adsorption of fluorinating gases on Si(111), with one CH₃ on each top Si atom, changing the gas", "Core levels of the products of the adsorption of the compounds MF3 on Si(111), with one CH₃ on each top Si atom, changing the central atom M", "Core levels of the products of the adsorption of ClF3 on Si(111), changing how the surface is ended"], "slab": "The slab was cut from the bulk crystal, with 3 bilayers and an H-capped back. The lowest bilayer and its H are held. Here its cell has 54 Si, 36 H, 9 C, Cl and 3 F in all, on 1.15 nm², which makes 0.87 of the added species per nm².", "definition": "A binding energy is the energy that takes one electron out of that atom's core shell, with the other electrons relaxed and the nuclei held, as in the main line of an X-ray photoelectron spectrum (XPS). It counts from the clean face's vacuum level, with the substrate's own lines held where they are on the clean face, as spectra are aligned in practice. A measured spectrum counts from the sample's Fermi level, and so lies several eV lower, so it's the distances between the lines here, the substrate's included, that compare with one. A shift is this line less the other, so that a positive one is a higher binding energy. Its initial-state part is the change in the depth of the shell's Kohn–Sham level without a hole, and its final-state part is the rest, which is negative where the hole is better screened. Satellites, multiplets and vibrations are left out.", "method": "Plane-wave PAW DFT in VASP 6.6.1, in r²SCAN, HSE06 and PBEsol, all on that one structure, with a cutoff of 450 eV, real-space projectors, Gaussian smearing of 0.05 eV, a shifted 2×2 mesh, and the Coulomb kernel cut off across the vacuum. The PAW files are Si_GW, H, C, Cl_GW and F. Each energy is the difference of two self-consistent total energies, with and without the hole (ΔSCF). The hole is spherical and has no spin, and the rest of the core is frozen. The runs have no spin. The electron leaves the slab. Our own classical correction turns the thin slab, with a hole in every cell, into a thick solid with one hole. It treats the hole as a charge in a layered dielectric (after Komsa and Pasquarello, Phys. Rev. Lett. 110, 095505, 2013), whose permittivity is the slab's own answer to a field in r²SCAN. With a hole the bands' fillings are held, with few or no empty bands, so VASP's warnings of too few bands and of their order are expected. The energy is minimised until a step gains under 3 meV, or for at most 16 steps (twice, if those still gain over 30), in PBEsol from the ground state's orbitals, and then in each other functional from the last one's. That aims at the state which grows out of the ground state, though where the hole pulls an empty level down, electrons can drift into it. HSE06 took one point of that mesh, plus r²SCAN's change from there to the whole mesh. Charges are Bader's, from critic2, and count the hole's own. They're only a rough guide to a shift, since a hole makes its atom's basin swell, and the border between two atoms of one element moves easily. So a species' gain of Bader electrons overstates what the hole draws from the slab, most of all where its atom is bonded to the surface. A bond here is a distance within about 0.4 Å of the sum of two covalent radii.", "scale": "The calculation gives only differences, so each functional is made to match one measured line of each element, which no shift depends on: F 1s at 694.31 eV in HF gas (as given by Beach, 1985); Cl 2p3/2 at 207.39 eV in HCl gas (as given by Beach, 1985); Si 2p3/2 at 107.1 eV in SiH4 gas (our estimate from the 107.3 eV that Ozaki et al., 2016 give for Si 2p, which we take for the doublet's centre); C 1s at 290.84 eV in CH4 gas (as given by Wang and Chong, 2025).", "known_errors": "Our lab check was on bare and ended faces of Si, Ge, diamond and SiC, small organic molecules on Si and Ge, and bare III–V faces. r²SCAN missed 31 measured shifts between two lines of one element in one sample by 0.12 eV on average, or 25% of their mean size (HSE06 by 0.12 eV and PBEsol by 0.14 eV), and by 0.6 at most, and had the right sign in 24 of the 25 of 0.2 eV or more. It missed 6 distances between lines of unlike elements by 0.17 eV on average, or 0.06% (HSE06 by 0.16 eV and PBEsol by 0.24 eV), and by 0.3 at most. In a change of those from one species or surface to another it missed by 0.23 eV, or 25% of the changes' mean size. That met our own marks. On the molecules by which we chose the PAW files, r²SCAN's shifts differed on average from those of all-electron PySCF, whose whole core relaxes, by 0.03 eV for F (3%; 8 molecules; 0.01 eV in the final-state part alone), 0.09 eV for Cl (3%; 7 molecules; 0.03 eV in the final-state part alone), 0.18 eV for Si (7%; 6 molecules; 0.11 eV in the final-state part alone) and 0.05 eV for C (1%; 10 molecules; 0.03 eV in the final-state part alone). In tests on a few insulators and semiconductors, a line moved by 0.03 eV on average and 0.16 at most with the holes twice as far apart, at the same coverage (21 holes, in PBEsol); by 0.03 eV on average and 0.10 at most with a thicker slab (9 holes, in PBEsol); by 0.01 eV on average and 0.08 at most with a finer k-mesh (15 holes, in PBEsol); by 0.03 eV on average and 0.13 at most with a cutoff of 600 eV and exact projectors (9 holes, in r²SCAN). No shift of a surface species from a free molecule was checked against measurements, and such a one also has the error of the face's vacuum level. The lines are for this coverage, and include the field of the species in the other cells. In three PBEsol tests outside metals, a quarter of the coverage moved a line by 0.14 to 0.37 eV, or 14 to 27% of the species' change to the vacuum level. A line also depends on its structure: bonds 0.02 Å shorter moved one molecule's Hf 4f by 0.22 eV.", "substrate": {"about": "Its own lines are of a hole on one atom near the clean slab's middle, which is only 5 Å under its outermost atoms, moved by their initial-state shifts to the mean of that element's atoms there.", "binding_energy_eV": {"Si 2p3/2": {"r²SCAN": 103.05, "HSE06": 103.15, "PBEsol": 103.2}}, "electronic_permittivity_in_the_slab's_middle_in_r²SCAN": 10.7, "change_of_the_vacuum_level_from_the_clean_face's_in_r²SCAN_eV": 0.62}, "lines": [{"line": "F 1s", "atom": "F1", "which_is": "F, bonded to Si of the surface", "atoms_like_it_with_itself": 1, "bond_lengths_ang": {"surface Si": [1.64]}, "height_over_the_clean_face's_outermost_heavy_atom_ang": -0.4, "binding_energy_eV": {"r²SCAN": 689.58, "HSE06": 689.47, "PBEsol": 689.49}, "shifts": [{"from": "free ClF3's F bonded to Cl (the mean of 3 such atoms, at 693.16 eV in r²SCAN, which lie from 692.35 to 694.77)", "eV": {"r²SCAN": -3.59, "HSE06": -3.64, "PBEsol": -3.68}, "initial-state_part_in_r²SCAN_eV": -1.98, "final-state_part_in_r²SCAN_eV": -1.61}], "in_r²SCAN": {"bader_charge_without_and_with_the_hole_e": [-0.88, -0.08], "species'_gain_of_bader_electrons_with_the_hole": 0.14, "correction_for_the_hole's_images_already_included_eV": 2.64}}, {"line": "Cl 2p3/2", "atom": "Cl2", "which_is": "Cl in ClF (which has no bond to the surface), bonded to F", "atoms_like_it_with_itself": 1, "bond_lengths_ang": {"F": [1.66]}, "height_over_the_clean_face's_outermost_heavy_atom_ang": 3.3, "doubt": "Its energy was slow to settle, probably as electrons drifted into a level that the hole pulls down. So every functional's value may include some or all of that transfer, and a measured line may be split, or lie higher. The hole draws much of an electron from the slab, although its species has no bond to the surface. That state may be weak in a spectrum, whose main line would then lie higher.", "binding_energy_eV": {"r²SCAN": 203.52, "HSE06": 204.15, "PBEsol": 203.5}, "shifts": [{"from": "free ClF3's Cl bonded to 3 F", "eV": {"r²SCAN": -9.27, "HSE06": -8.97, "PBEsol": -9.08}, "initial-state_part_in_r²SCAN_eV": -4.83, "final-state_part_in_r²SCAN_eV": -4.44}], "in_r²SCAN": {"bader_charge_without_and_with_the_hole_e": [0.38, 0.51], "species'_gain_of_bader_electrons_with_the_hole": 0.77, "correction_for_the_hole's_images_already_included_eV": 2.65}}, {"line": "F 1s", "atom": "F3", "which_is": "F, bonded to C of the surface", "atoms_like_it_with_itself": 1, "bond_lengths_ang": {"surface C": [1.41]}, "height_over_the_clean_face's_outermost_heavy_atom_ang": 3.7, "rerun": "So r²SCAN and HSE06 were run again from r²SCAN's own ground state, which stops sooner, with less of that transfer, and those are the values here. Where a transfer is real, the first value may be the better one. PBEsol's correction for the images takes the new dipole too. At first r²SCAN gave 691.13 eV.", "doubt": "Its energy was slow to settle, probably as electrons drifted into a level that the hole pulls down. So every functional's value may include some or all of that transfer, and a measured line may be split, or lie higher. ", "binding_energy_eV": {"r²SCAN": 691.47, "HSE06": 691.42, "PBEsol": 691.55}, "shifts": [{"from": "free ClF3's F bonded to Cl (the mean of 3 such atoms, at 693.16 eV in r²SCAN, which lie from 692.35 to 694.77)", "eV": {"r²SCAN": -1.7, "HSE06": -1.69, "PBEsol": -1.62}, "initial-state_part_in_r²SCAN_eV": -1.29, "final-state_part_in_r²SCAN_eV": -0.41}], "in_r²SCAN": {"bader_charge_without_and_with_the_hole_e": [-0.65, 0.07], "species'_gain_of_bader_electrons_with_the_hole": 0.27, "correction_for_the_hole's_images_already_included_eV": 3.49}}, {"line": "F 1s", "atom": "F4", "which_is": "F in ClF (which has no bond to the surface), bonded to Cl", "atoms_like_it_with_itself": 1, "bond_lengths_ang": {"Cl": [1.66]}, "height_over_the_clean_face's_outermost_heavy_atom_ang": 2.8, "doubt": "Its energy was slow to settle, probably as electrons drifted into a level that the hole pulls down. So every functional's value may include some or all of that transfer, and a measured line may be split, or lie higher. The hole draws much of an electron from the slab, although its species has no bond to the surface. That state may be weak in a spectrum, whose main line would then lie higher.", "binding_energy_eV": {"r²SCAN": 688.84, "HSE06": 689.23, "PBEsol": 688.86}, "shifts": [{"from": "free ClF3's F bonded to Cl (the mean of 3 such atoms, at 693.16 eV in r²SCAN, which lie from 692.35 to 694.77)", "eV": {"r²SCAN": -4.32, "HSE06": -3.88, "PBEsol": -4.32}, "initial-state_part_in_r²SCAN_eV": -0.67, "final-state_part_in_r²SCAN_eV": -3.65}], "in_r²SCAN": {"bader_charge_without_and_with_the_hole_e": [-0.44, 0.06], "species'_gain_of_bader_electrons_with_the_hole": 0.69, "correction_for_the_hole's_images_already_included_eV": 2.69}}, {"line": "Si 2p3/2", "atom": "Si5", "which_is": "surface Si bonded to 3 Si, and to F of the species", "atoms_like_it_with_itself": 1, "bond_lengths_ang": {"Si": [2.35, 2.35, 2.35], "species F": [1.64]}, "height_over_the_clean_face's_outermost_heavy_atom_ang": -2.0, "binding_energy_eV": {"r²SCAN": 104.25, "HSE06": 104.35, "PBEsol": 104.27}, "shifts": [{"from": "the substrate's own line", "eV": {"r²SCAN": 1.2, "HSE06": 1.2, "PBEsol": 1.07}, "initial-state_part_in_r²SCAN_eV": 0.84, "final-state_part_in_r²SCAN_eV": 0.36}], "in_r²SCAN": {"bader_charge_without_and_with_the_hole_e": [0.59, -0.38], "correction_for_the_hole's_images_already_included_eV": 2.49}}, {"line": "C 1s", "atom": "C6", "which_is": "surface C bonded to 3 H, and to F of the species", "atoms_like_it_with_itself": 1, "bond_lengths_ang": {"H": [1.09, 1.09, 1.09], "species F": [1.41]}, "height_over_the_clean_face's_outermost_heavy_atom_ang": 2.5, "binding_energy_eV": {"r²SCAN": 291.94, "HSE06": 291.96, "PBEsol": 291.86}, "in_r²SCAN": {"bader_charge_without_and_with_the_hole_e": [0.47, -0.47], "correction_for_the_hole's_images_already_included_eV": 3.38}}], "agreement_of_the_functionals": {"shifts_whose_sign_they_agree_on": 5, "shifts_whose_sign_they_disagree_on": 0, "their_mean_span": "0.21 eV, or 5% of the shifts' mean size"}, "clean_face's_top_atoms'_binding_energies_in_r²SCAN_eV": ["C bonded to 3 H and Si, 0.0 Å deep: 288.08", "Si bonded to C and 3 Si, 1.9 Å deep: 103.33", "Si bonded to 4 Si, 2.7 Å deep: 102.95"], "structure": {"about": "In Å, with z along the outward normal. The atoms with lines are numbered, and the rest of the species and the slab's nearest atoms follow.", "cell_ang": [[11.531, 0.0, 0.0], [-5.766, 9.986, 0.0], [0.0, 0.0, 25.0]], "atoms": ["F1 0.00 0.00 0.00", "Cl2 3.22 -1.46 3.61", "F3 0.97 -0.76 4.08", "F4 4.75 -1.92 3.14", "Si5 0.01 -0.01 -1.64", "C6 0.39 -0.42 2.84", "H 0.47 -1.28 2.18", "H -0.65 -0.15 3.02", "H 0.95 0.42 2.43", "Si 1.96 1.10 -2.36", "Si -1.93 1.10 -2.36", "Si 0.02 -2.25 -2.35", "H 4.40 -0.86 0.76", "H 6.18 -2.41 0.75", "H -1.30 2.42 0.72", "H 4.78 -3.46 0.75", "H 10.07 -2.36 0.71", "H 2.80 -0.12 0.71", "H 2.22 -2.32 0.72", "H 0.93 2.96 0.72", "H 8.51 -0.71 0.72", "C 5.78 -3.35 0.36", "C 3.83 -0.02 0.35", "H 6.80 -0.25 0.79"]}, "run_times": ["the ground state of a slab in VASP, in PBEsol and then r²SCAN, with its answer to a field (103 atoms): 533 s on 16 vCPUs (Intel Xeon).", "the ground state of a slab in VASP, in PBEsol and then r²SCAN and then HSE06 (103 atoms): 555 s on 16 vCPUs (AMD EPYC).", "a core hole of a slab in VASP, in PBEsol and then r²SCAN, 6 runs (103 atoms): 305 to 630 s each on 16 vCPUs (AMD EPYC, Intel Xeon).", "a core hole of a slab in VASP, in PBEsol and then r²SCAN and then HSE06, 6 runs (103 atoms): 417 to 1,526 s each on 16 vCPUs (AMD EPYC, Intel Xeon).", "a core hole of a slab in VASP, in r²SCAN (103 atoms): 568 s on 16 vCPUs (Intel Xeon).", "a core hole of a slab in VASP, in r²SCAN and then HSE06 (103 atoms): 456 s on 16 vCPUs (AMD EPYC)."]}